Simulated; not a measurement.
{"formula": "SrFe2Ga9", "space_group": "P6/mmm", "property": "magnetocrystalline anisotropy and orbital moments", "method": {"name": "r²SCAN with spin–orbit coupling, in the projected form, by second variation, summed by tetrahedra", "program": "dft", "known_error": "On 20 ferromagnetic metals in our tests, given their measured structures and orders, it had the measured easy direction for 16 and the anisotropy constant within a factor of two for 10, but another order can reverse its sign. r²SCAN has no unique form for spins that can tilt. On 60 random magnets with small cells, in the DFT code but with smearing, older PAW data and coarser k-meshes, the spin–orbit part in its multicollinear form, which we trust less, differed from the projected form's by a median of 21%, and had the other sign for 6. In the projected form, second variation came within 10% of self-consistent runs for 56 of the 58 of those that had both."}, "notes": ["The anisotropy is for 0 K, and includes the dipolar energy. We haven't tested the orbital moments against measurements.", "The remaining notes are on the crystal's structure and ground state.", "r²SCAN puts the magnetic metals Cr, Fe and Co too low in energy beside many of their compounds, so one that has been made can seem unstable, most of all where that element is among its competing phases.", "r²SCAN can give a metal moments that are too large, or that the real one lacks, and can choose the wrong order."], "structure": {"cell": {"a": 7.976, "c": 3.759}, "sites": [["Sr", "1a", 0, 0, 0], ["Fe", "2c", "1/3", "2/3", 0], ["Ga", "3f", 0.5, 0, 0], ["Ga", "6m", 0.2062, 0.4124, 0.5]], "relaxed_in": "r²SCAN", "starting_structure": "a calculated one from the Alexandria database"}, "values": {"anisotropy_constant_MJ_per_m3": 0.05, "anisotropy_energy_meV_per_magnetic_atom": 0.032, "easy_axis": "c", "direction_is_clear_of_the_k_point_error": false, "orbital_moments_μB": {"spins along c": {"Fe": 0.029}, "spins along a": {"Fe": 0.04}}}, "ground_state": {"method": "r²SCAN", "program": "dft", "energy_above_hull_meV_per_atom": 53, "magnetic_order": "antiferromagnetic"}, "notes_on_the_results": {"notes": ["In the calculated order, spins are parallel out to 3.76 Å, and opposed in all of the Fe–Fe pairs at 4.60 Å and in all at 5.94 Å. The real crystal's pattern can be another.", "Spin–orbit coupling is added to the collinear state by second variation. In r²SCAN the spin moments within atomic spheres are Fe ±1.25 μB.", "The easy axis comes out as c. Spins at right angles to it, along a, cost 0.0321 meV per magnetic atom more, so K = 0.050 MJ/m³, to within about 0.035 from the k-points and how they are summed. K is too near its error, so which direction is easier isn't settled.", "In meV per magnetic atom, the energy along a less that along c is made of +0.071 from spin–orbit coupling in second variation with smearing, −0.045 from removing the smearing and +0.006 from the dipolar fields between the atoms (without a sample's shape). Half the change in each element's spin–orbit energy is Sr +0.004, Fe +0.076, Ga −0.010. That splits what two elements cause together equally between them, and would add up to the first part if second order were exact. The shares leave out what removing the smearing adds, so they are at best a rough guide to which element causes the anisotropy.", "Orbital moments are means over a site's atoms, projected on orthogonalised (Löwdin) atomic orbitals, in second variation, and positive where parallel to the atom's spin.", "The dipolar part is summed over the spin density of the run without spin–orbit coupling. It leaves out each atom's field on itself, taking an atom to be all the points that lie nearest to it. With touching spheres as the atoms, it would be +0.0077 meV per magnetic atom, in place of +0.0060.", "In its projected form, r²SCAN sees the spin density only along the direction that is being tested, so a tilt of the spins away from that direction has no exchange field.", "The finest k-mesh has 6,750 points. The directions' energies are summed on it by tetrahedra, which have no smearing but converge more slowly with the k-mesh. The density, the spin and orbital moments and the elements' shares have a Gaussian smearing of 0.1 eV. The PAW data and the cutoff, of 561 eV, are the defaults of the DFT code."]}, "run_times": {"this_property": ["r²SCAN single point (12 atoms, 250 k-points, spin-polarised): 77 s on 4 vCPUs (Intel Xeon).", "NumPy and SciPy, dipolar sum over the spin density: 14 s on 4 vCPUs (Intel Xeon).", "r²SCAN single point with force-theorem magnetic anisotropy, continued from the converged state, 2 runs (12 atoms, 250 k-points, spin-polarised): 9.6 min (2,000-point k-mesh for the non-self-consistent bands) and 37 min (6,750-point k-mesh for the non-self-consistent bands) on 4 vCPUs (Intel Xeon).", "Together these used 3.2 vCPU-hours."]}}